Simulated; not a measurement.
{"formula": "Rb4Ag2SbAs", "space_group": "Amm2", "property": "Mössbauer parameters", "of": {"nucleus": "121Sb"}, "method": {"name": "r²SCAN+rVV10", "program": "dft", "known_error": "In our tests its isomer shifts missed 16 measured ones by 0.5 mm/s on average, and its quadrupole couplings missed 83 measured ones of various elements, three of them Sb's, by 10% in the median."}, "notes": ["The parameters are for atoms at rest. Velocities are for the γ ray of 37.13 keV. The coupling is eQVzz, for the ground level's tabulated quadrupole moment Q of −543 mb (Stone, IAEA, INDC(NDS)-0833, 2021).", "The isomer shift is against InSb, from the density at the nucleus by a straight line that is fitted to the measured shifts of 16 sites. In our tests that line put InSb itself at +0.47 mm/s, and not at zero. How well it ranks similar crystals hasn't been tested.", "Spin–orbit coupling is left out, which can move the gradients at and beside Sb. In our tests it moved some heavy elements' by next to nothing, and Bi's in Bi₂Se₃ by over half.", "The remaining notes are on the crystal's structure and ground state.", "The gap in r²SCAN+rVV10 is typically 20 to 30% too narrow, by our tests."], "values": {"sites": {"Sb": {"isomer_shift_mm_per_s": 1.16, "quadrupole_coupling_mm_per_s": 4.3, "Vzz_1e21_V_per_m2": -9.8, "asymmetry": 0.44, "Vzz_axis": "along b"}}}, "structure": {"cell": {"a": 6.325, "b": 10.658, "c": 8.195}, "sites": [["Rb", "4d", 0, 0.165, 0], ["Rb", "4e", 0.5, 0.1752, 0.2927], ["Ag", "4c", 0.264, 0, 0.6634], ["Sb", "2a", 0, 0, 0.4063], ["As", "2b", 0.5, 0, 0.9136]], "relaxed_in": "r²SCAN+rVV10", "starting_structure": "a calculated one from the Open Quantum Materials Database"}, "ground_state": {"method": "r²SCAN+rVV10", "program": "dft", "energy_above_hull_meV_per_atom": 2, "magnetic_order": "none"}, "notes_on_the_results": {"notes": ["By Löwdin's projections, Sb's valence shell holds 1.73 s and 4.57 p electrons, of which the p orbital along the axis of Vzz holds 1.64 electrons, and the two across it 1.46 each on average. These counts move charge from anions to cations, so they compare only between sites with like neighbours, and to about 0.03 electron. In our tests an imbalance of under 0.2 electron followed the gradient poorly. In a few test crystals an s electron was worth about −19 mm/s of shift, and a p electron +1."]}, "run_times": {"this_property": ["r²SCAN+rVV10 single point with electric field gradients (8 atoms, 144 k-points): 59 s on 4 vCPUs (Intel Xeon).", "r²SCAN+rVV10 single point (8 atoms, 144 k-points): 78 s on 4 vCPUs (Intel Xeon).", "Together these used 9.1 vCPU-minutes."]}}